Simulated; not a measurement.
{"formula": "Al3BN4", "space_group": "Cm", "property": "surface energy and band edges", "of": {"face": "(1 0 0)", "terminations": ["half a plane of Al, with Al at 0.16 Å and N at 0.63 Å beneath it as cut", "half a plane of Al, with N at 1.77 Å beneath it as cut"]}, "method": {"name": "r²SCAN on a slab", "program": "dft"}, "notes": ["The cut leaves half of one plane on each side, and a face that ends in a whole plane can have very different values.", "The cut breaks 19.4 Al–N (1.81 to 1.92 Å) bonds per nm², for the two new faces together.", "The slab's two sides differ, so its energy and stress are their means, and any pair of numbers is in the order of the terminations.", "The slab is bare and stoichiometric. A learned potential (PET-OMat) chose its cut.", "The remaining notes are on the crystal's structure and ground state.", "The gap in r²SCAN is typically 20 to 30% too narrow, by our tests."], "caution": "Some of these results are doubtful; see the notes after them.", "structure": {"cell": {"a": 10.835, "b": 2.993, "c": 5.17, "beta": 117.64}, "sites": [["Al", "2a", 0, 0, 0], ["Al", "2a", 0.2391, 0, 0.5791], ["Al", "2a", 0.4838, 0, 0.4781], ["B", "2a", 0.7332, 0, 0.0493], ["N", "2a", 0.0495, 0, 0.3857], ["N", "2a", 0.2869, 0, 0.2625], ["N", "2a", 0.5668, 0, 0.8904], ["N", "2a", 0.7998, 0, 0.8281]], "relaxed_in": "r²SCAN", "starting_structure": "an ordered model of a disordered alloy, made by putting other elements into a structure from the Materials Project or the Crystallography Open Database and relaxing it with the learned potential PET-OMat", "slab": {"atoms": 80, "thickness_A": 24.0, "surface_cell": {"a": 5.97, "b": 5.97, "gamma": 60.1}}}, "values": {"mean_surface_energy_J_per_m2": null, "ionisation_energy_eV": null, "electron_affinity_eV": null}, "ground_state": {"method": "r²SCAN", "program": "dft", "energy_above_hull_meV_per_atom": 259, "magnetic_order": "none"}, "notes_on_the_results": {"notes": ["As cut, the slab has an electric field inside, from a polar cut or from charge that passes between its sides, and it wasn't relaxed. Another termination of this face needn't have one. Such a field tilts a slab's levels, and makes its energy depend on its thickness. So its figures are unreliable, and none is given as a value."], "on_the_method": {"known_error": "None applies, since it gives no value."}}, "run_times": {"this_property": ["The learned potential PET-OMat, first guess at the structure, which DFT may not use (8 atoms): 8 s on 4 vCPUs (Intel Xeon).", "The learned potential PET-OMat, screening and relaxations of candidate slabs, 5 runs (at most 128 atoms): from 39 s (1 face) to 5.7 min (14 faces) on 16 vCPUs (Intel Xeon), summing to 11 min.", "r²SCAN relaxation in a fixed cell, 2 runs (8 k-points, cell with vacuum): 16 s (56 atoms, 5 steps) and 34 s (88 atoms, 6 steps) on 16 vCPUs (AMD EPYC).", "r²SCAN single point, 10 runs: from 11 s (48 atoms, 16 k-points, cell with vacuum) to 3.0 min (80 atoms, 100 k-points, cell with vacuum) on 16 vCPUs (AMD EPYC), summing to 8.4 min.", "r²SCAN single point, 6 runs: from 6 s (8 atoms, 160 k-points) to 38 s (56 atoms, 6 k-points, cell with vacuum) on 4 vCPUs (AMD EPYC), summing to 80 s.", "r²SCAN single point with band energies (88 atoms, 12 k-points, bands at 22 k-points, cell with vacuum): 55 s on 16 vCPUs (AMD EPYC).", "r²SCAN single point with band energies, 2 runs (8 atoms, bands at 1 k-point): 4 s (80 k-points) and 4 s (108 k-points) on 4 vCPUs (AMD EPYC).", "HSE06 single point with band energies (8 atoms, 80 k-points, bands at 1 k-point): 7 s on 16 vCPUs (AMD EPYC).", "HSE06 single point (56 atoms, 6 k-points, cell with vacuum): 5.0 min on 16 vCPUs (AMD EPYC).", "Together these used 7.1 vCPU-hours.", "These runs were for 5 cuts of its faces together."]}}